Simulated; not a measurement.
{"formula": "Ba2SnTe5", "space_group": "Pnma", "property": "electric field gradients and quadrupole couplings", "method": {"name": "r²SCAN+rVV10", "program": "dft", "known_error": "In our tests on 74 crystals, 83 quadrupole couplings of various elements lay typically 10% from the measured ones, and within 25% four times in five, though small ones can be far off."}, "notes": ["The gradients are for atoms at rest. Vzz is the tensor's principal value of largest size. A coupling is the size of eQVzz/h, for the isotope's tabulated quadrupole moment Q (Stone, IAEA, INDC(NDS)-0833, 2021). A site's number counts its element's sites in the structure's order.", "Spin–orbit coupling is left out, which can move the gradients at and beside Sn and Te. In our tests it moved some heavy elements' by next to nothing, and Bi's in Bi₂Se₃ by over half."], "caution": "Some of these results are doubtful; see the notes after them.", "structure": {"cell": {"a": 6.897, "b": 24.376, "c": 6.963}, "sites": [["Ba", "8d", 0.0061, 0.0996, 0.011], ["Sn", "4c", 0.3963, 0.25, 0.0873], ["Te", "4c", 0.4902, 0.25, 0.4821], ["Te", "8d", 0.0086, 0.1459, 0.5174], ["Te", "8d", 0.1442, 0.0031, 0.643]], "relaxed_in": "r²SCAN+rVV10", "starting_structure": "a calculated one from the Materials Project"}, "values": {"sites": {"Ba": {"Vzz_1e21_V_per_m2": -1.12, "asymmetry": 0.79, "Vzz_axis": "towards a neighbouring Te", "isotope": "137Ba", "quadrupole_coupling_size_MHz": 6.38, "highest_NQR_line_MHz": 3.51}, "Sn": {"Vzz_1e21_V_per_m2": -11.7, "asymmetry": 0.18}, "Te1": {"Vzz_1e21_V_per_m2": -50.4, "asymmetry": 0.32}, "Te2": {"Vzz_1e21_V_per_m2": 59.0, "asymmetry": 0.01}, "Te3": {"Vzz_1e21_V_per_m2": 72.6, "asymmetry": 0.08}}}, "ground_state": {"method": "r²SCAN+rVV10", "program": "dft", "energy_above_hull_meV_per_atom": 5, "magnetic_order": "none"}, "notes_on_the_results": {"notes": ["At Sn, Te1, Te2 and Te3, a coarser mesh of k-points may change the gradient by up to a quarter, or by 0.04 × 10²¹ V/m² where it is small.", "The remaining notes are on the crystal's structure and ground state.", "The crystal lies 5 meV per atom above another structure of this formula, in space group P2_1/c.", "The ground state's bands, in r²SCAN+rVV10, touch or overlap only slightly, and that functional can close a real gap."]}, "run_times": {"this_property": ["r²SCAN+rVV10 single point with electric field gradients, 2 runs (32 atoms): 52 s (50 k-points) and 53 s (96 k-points) on 16 vCPUs (AMD EPYC)."]}}